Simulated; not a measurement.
{"formula": "Ba2GeP2", "space_group": "P2_1/c", "property": "point defect", "of": {"defect": "S on P's site", "site": ["P", "4e", 0.2369, 0.5988, 0.6582]}, "method": {"name": "DD-RSH-CAM supercell at one k-point, with the atoms held where r²SCAN+rVV10 left them after a search in PBEsol, and corrected for its size", "program": "VASP 6.6.1, with our DFT code for the band gap and the permittivities, and pydefect 0.10.1 for the correction", "known_error": "Seventeen donors' levels were 0.19 eV from measured ones on average, but the six deeper than 0.1 eV were 0.4 off and the worst 1.7."}, "notes": ["Charges from +3 to −1 were calculated, in a supercell of 60 atoms whose images lie 9.5 Å apart. There, at one mean-value k-point, away from Γ, VASP relaxed 18 defect structures with PBEsol, and then, with r²SCAN+rVV10, the best at each charge that the defect held. A relaxation stops, often at its first step in the second functional, once it is predicted to gain under 4 meV more in the first or 8 meV in the second, and that gain is counted. One that runs out of steps may have up to 50 meV left. The size correction (after Kumagai and Oba) uses a static permittivity of 14.8 to 19.2 by axis. Of two sites it is on the one that is lowest at a charge of +1, by 0.02 eV in PBEsol. Its other charges were started only there, and on another site its levels may differ.", "VASP then ran DD-RSH-CAM on four of the defect's structures and on the perfect cell, with the atoms held. Those are the states that were stable in r²SCAN or might become so, and the hybrid hasn't tested any other charge. The valence-band top is the perfect cell's highest level, moved by r²SCAN's step from its k-point to the true top, and the gap of 1.0 eV is DD-RSH-CAM's by our DFT code. DD-RSH-CAM's share of exact exchange falls from 100% at short range to 11% at long range, which is the inverse of the crystal's electronic permittivity, and is half way between at 0.4 Å.", "Only the nearest neighbours are listed, so longer bonds may be left out."], "caution": "The crystal's structure or ground state is in some doubt; see the notes after the results.", "values": {"host_band_gap_eV": 1.03, "stable_charges": [1, -1], "further_charges_may_be_stable": true, "transition_levels": [{"charges": "+1/-1", "above_valence_band_eV": 0.9, "below_conduction_band_eV": 0.12}]}, "structure": {"cell": {"a": 8.561, "b": 9.536, "c": 7.493, "beta": 105.97}, "sites": [["Ba", "4e", 0.0077, 0.1427, 0.2611], ["Ba", "4e", 0.4805, 0.6628, 0.0993], ["Ge", "4e", 0.357, 0.0296, 0.9737], ["P", "4e", 0.2369, 0.5988, 0.6582], ["P", "4e", 0.2446, 0.096, 0.6726]], "relaxed_in": "r²SCAN+rVV10", "starting_structure": "a calculated one from the Materials Project"}, "ground_state": {"method": "r²SCAN+rVV10", "program": "our DFT code", "energy_above_hull_meV_per_atom": 0, "magnetic_order": "none"}, "notes_on_the_results": {"notes": ["As the Fermi level rises through the gap, the defect's charge goes from +1 to −1. (+1/−1) lies 0.90 eV above the valence-band top and 0.12 eV below the conduction-band bottom. It takes more than one electron at once, but there the charge 0 lies 0.03 eV higher, so near that a negative U isn't shown.", "Counting from the valence-band top, the study from r²SCAN+rVV10's energies, in HSE06's gap of 0.9 eV, has (+1/0) at 0.71 eV; (0/−1) at 0.78 eV. That puts (+1/0) 0.23 eV and (0/−1) 0.16 eV below HSE06's conduction-band bottom. That study's energy at a charge of 0 isn't plain r²SCAN's, whose self-interaction tends to spread a carrier. The trapped electron's energy is taken from its orbital, as calculated in the same structure without that carrier. Not all of that study's levels are settled.", "At a charge of +1, it has 1 Ge at 2.34 Å, where P had 1 Ge at 2.29 Å. At a charge of −1, it has 5 Ba at 3.01 to 3.63 Å and 1 Ge at 3.16 Å, where P had 1 Ge at 2.29 Å and 3 Ba at 3.20 to 3.29 Å, and lies 0.7 Å off the site.", "The remaining notes are on the crystal's structure and ground state.", "At its size, the gap in r²SCAN+rVV10 is typically 20 to 40% too narrow, by our tests, and can be under half the real one."]}, "run_times": {"this_property": ["Our DFT code, r²SCAN DFPT permittivity and Born charges with their ground state (20 atoms, 40 k-points, further k-points of its own for the field's response): 2.7 min on 16 vCPUs (AMD EPYC).", "Our DFT code, RPA@r²SCAN dielectric matrix at one q-point with its ground state (20 atoms, 2 k-points, 2,453 empty bands, 100 eV screening cutoff): 3.5 min on 16 vCPUs (Intel Xeon).", "Our DFT code, DD-RSH-CAM single point (20 atoms, 36 k-points): 2.9 min on 32 vCPUs (Intel Xeon).", "Our DFT code, DD-RSH-CAM's screened stand-in single point with band energies (20 atoms, 36 k-points, bands at 2 k-points): 5.1 min on 32 vCPUs (Intel Xeon).", "Our DFT code, r²SCAN single point (20 atoms, 20 k-points): 18 s on 4 vCPUs (AMD EPYC).", "Our DFT code, r²SCAN single point (20 atoms, 72 k-points): 11 s on 16 vCPUs (AMD EPYC).", "Our DFT code, r²SCAN single point with band energies, 5 runs (20 atoms): from 12 s (36 k-points, bands at 4 k-points) to 28 s (40 k-points, bands at 103 k-points) on 16 vCPUs, summing to 95 s.", "Our DFT code, HSE06 single point with band energies (20 atoms, 36 k-points, bands at 2 k-points): 4.2 min on 32 vCPUs (Intel Xeon).", "Our DFT code, r²SCAN DFPT Γ-point phonons, permittivity and Born charges with their ground state (20 atoms, 40 k-points, further k-points of its own for the field's response): 3.3 min on 16 vCPUs (Intel Xeon).", "pydefect, finite-size charge corrections, 36 runs: 2 to 5 s each on 4 vCPUs, summing to 99 s.", "Its runs, timed or not, include those on the perfect crystal, and the semilocal search for the defect's structures."]}}